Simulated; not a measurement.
{"subject": "A step of wet etching: the Si–F bond of SiH(SiH₃)₂–F, attacked in water by water, helped by HF, with 3 further water molecules", "context": "The cluster is a free molecule that stands for one site of silicon after a halogen's etch, with no lattice to hold it. The etchant is met in dilute HF. Clusters and etchants are crossed systematically, so this needn't be a workable etch, and one step's rate isn't a film's etch rate.", "cluster_smiles": "[SiH3][SiH:1]([SiH3])[F:2]", "etchant_smiles": "[OH2:3].F", "numbered_atoms": "1 is the centre, 2 leaves it, and 3 or an atom like it attacks. Protons on N, O, S and halogens are free to move, so the names are of the starting forms.", "total_charge": 0, "method": {"search": "A learned potential (OrbMol-v2), with a correction for the solvent that we fitted to DFT, searched at random for the complexes, intermediates and saddles, with protons passing directly or by way of the other molecules. It kept only paths on which the named etchant breaks the named bond, though a water may bind the centre too, and which leave the cluster's other bonds whole. So an attack by another of the molecules, on another bond or on a capping group may be faster. Most of that search ran on a quicker network that we taught to copy the potential, which then refined the lowest. All structures are closed shells, so no path by way of radicals, or of the solid's own electrons and holes, was searched.", "structures_and_vibrations": "B3LYP-D4 in PySCF, in a C-PCM continuum of water with SMD's radii (but at least 2 Å for metals), then converged the lowest candidates, followed each saddle downhill to both its ends by relaxations in short steps, and gave the vibrations, by differences of its forces. Its basis is def2-SVP on H to F, and def2-TZVP on heavier atoms without the main groups' f functions, with diffuse functions on N, chalcogens and halogens. Every structure, vibration and energy here is from DFT or beyond. ", "energies": "Final energies are single points by PySCF, in the def2-TZVPD basis with density fitting, in SMD's continuum of water at 25 °C, with SMD18's radii for Br and I and at least 2 Å for each metal. Elements past Kr have def2's scalar-relativistic core potentials, and there is no other relativity, no spin–orbit coupling and no counterpoise correction. The second continuum is C-PCM, with 1.2 times the van der Waals radii (1.32 Å for H, and at least 2.4 Å for metals) and no surface tensions. The values in a vacuum are on the same structures. There most ions with two or more negative charges don't bind their last electrons, which only the basis holds in. CCSD(T) is a composite estimate of its basis limit in a vacuum, with ωB97M-V's solvation energy added: Hartree–Fock in quadruple zeta, MP2's correlation extrapolated from triple and quadruple zeta (both by PySCF), and Psi4's DLPNO-CCSD(T) less its local MP2 in triple zeta, with its normal cut-offs, but for a tight one on pairs and looser ones on triples. The bases are jun-cc-pV(n+d)Z for H, B to F and Al to Cl, cc-pwCVnZ for the d block, and aug-cc-pwCVnZ less its highest diffuse shell for the heavier p block, with core potentials from Cu on. The d block's outer cores and the heavier p block's d shells are correlated, and other cores are frozen. On 14 small reactions of ours, the local approximation was 0.014 eV (0.6% of their mean size) from canonical CCSD(T) on average, and at most 0.04 eV (3%), and bound every complex a little too weakly.", "charges_and_bond_orders": "Charges, Wiberg's bond orders (both in intrinsic atomic orbitals) and frontier levels are ωB97M-V's in SMD. Atoms are numbered by their lines in that point's own structure, and angles are in degrees.", "free_energies": "A free energy adds to each method's energy the zero-point and thermal terms of a rigid rotor and harmonic oscillator, with Grimme's free-rotor entropy for soft modes, at 1 mol/L. Each state is the lowest arrangement that was found for it, with no symmetry number or entropy of conformers, so values are for one bond. Changes of conformer and of hydrogen bonds, the moves of protons away from an intermediate's centre or within the reactants' and products' complexes, and a metal's uptake of water are all taken to be fast.", "barriers_and_rates": "The barrier is the largest rise in free energy along the path, from the separate reactants, their complex, or any intermediate that is reached before that rise's top. B3LYP-D4, with estimated thermal terms, judges which minima off the path are so reached. But where such a minimum seemed deep enough to raise the barrier, and its way in lay within about 30 kJ/mol of that top, ωB97M-V at 25 °C settles it for all methods. Every method's barrier is along the path that is lowest by ωB97M-V, which needn't be its own lowest. Rates are Eyring's, with no tunnelling or recrossing. The continuum is that of pure water at 25 °C at every temperature, which is a rough stand-in for a hot or concentrated bath, and its own entropy is counted in the energy. Bringing molecules together costs a gas's entropy here, so a barrier from the separate reactants probably grows too fast with temperature, by roughly 15 kJ/mol in 100 K, and these rates give no reliable activation energy."}, "known_errors": "These calculations missed their check against measurements, in every method. On 31 measured rates of molecules in water, ωB97M-V's barriers are 13 kJ/mol (17%) off on average, which is over a hundredfold in rate. It orders 49 of 53 clearly different pairs of molecules' rates rightly, but its differences are about as far off as the measured ones are large. Against 19 etch rates of Si, Ge and their compounds, each taken as one site's barrier, it's 27 kJ/mol (30%) off, and orders only 16 of 21 clear pairs rightly, so it doesn't predict selectivities. Its 22 activation energies are 30 kJ/mol (51%) too low on average. No molecule tested an oxidation, fluoride's attack on Si, or any bond of Si or Ge but Si–O, and nothing tested HfO₂, ZrO₂, a low-k film or any III–V compound but AlN. Water's own path also runs in such a bath, so a barrier above water's doesn't mean that this etchant slows the step. In our own tests, three new searches in place of the one, with an earlier and less thorough way of following them up, moved 102 barriers by 4 kJ/mol (6%) on average, 13 of them by over 10, and by at most 26. Converging and vibrating the structures again in a triple-zeta basis on every atom moved 21 smaller cases' barriers by 1.2 kJ/mol (1.4%) on average, and by at most 4. The forces leave out the grid's response. Adding it, on a finer grid, moved 34 structures' free energies by 0.3 kJ/mol on average (0.4% of a typical barrier), and by at most 3.", "separate_reactants": {"about": "The zero of every level is the cluster alone at 1 mol/L, and the etchant together with its waters at 1 mol/L, each in the continuum.", "cluster": {"centre": "Si2", "centre's_charge": 0.74, "centre's_neighbours": [{"atoms": "Si2–F1", "group": "F, which leaves", "length_ang": 1.648, "bond_order": 0.59, "charge": -0.6, "hydrogen_bonds_accepted": 0}, {"atoms": "Si2–Si3", "group": "SiH₃", "length_ang": 2.352, "bond_order": 0.97, "charge": 0.37, "angle_from_the_leaving_atom": 108}, {"atoms": "Si2–Si4", "group": "SiH₃", "length_ang": 2.352, "bond_order": 0.97, "charge": 0.37, "angle_from_the_leaving_atom": 108}, {"atoms": "Si2–H5", "group": "H", "length_ang": 1.486, "bond_order": 0.92, "charge": -0.14, "angle_from_the_leaving_atom": 106}], "highest_filled_eV": -9.706, "lowest_empty_eV": 0.716}, "etchant_with_its_waters": {"molecules": "HF + 4 H₂O", "highest_filled_eV": -11.544, "imaginary_modes_counted_as_real_per_cm": ["13i"]}}, "mechanism": "direct: no adduct of the new group was found to lie on the path", "lowest_path_found": [{"point": "the reactants' complex", "molecules": "Si₃H₇F + HF + 4 H₂O", "free_energy_at_25_C_kJ_per_mol": {"ωB97M-V": 26.7, "PBE0-D3(BJ)": 29.2, "r²SCAN-D4": 28.4, "LC-ωPBE-D3(BJ)": 27.9, "CCSD(T)": 33.6, "ωB97M-V in C-PCM": 33.3}, "energy_without_thermal_terms_by_ωB97M-V_kJ_per_mol": -33.3, "centre": "Si2", "centre's_charge": 0.72, "centre's_neighbours": [{"atoms": "Si2–F4", "group": "F, which leaves", "length_ang": 1.668, "bond_order": 0.55, "charge": -0.62, "hydrogen_bonds_accepted": 0}, {"atoms": "Si2–Si1", "group": "SiH₃", "length_ang": 2.352, "bond_order": 0.97, "charge": 0.37, "angle_from_the_leaving_atom": 105}, {"atoms": "Si2–Si3", "group": "SiH₃", "length_ang": 2.351, "bond_order": 0.97, "charge": 0.37, "angle_from_the_leaving_atom": 105}, {"atoms": "Si2–H13", "group": "H", "length_ang": 1.48, "bond_order": 0.92, "charge": -0.15, "angle_from_the_leaving_atom": 102}]}, {"point": "saddle 1", "what": "Between the two ends of its descents, Si2–O8 forms, Si2–F4 breaks, H17 moves from O5 to O9, H19 moves from F6 to O7, H20 moves from O7 to O5, H22 moves from O8 to F6 and H24 moves from O9 to F4.", "unstable_mode_per_cm": "72i", "that_mode_mostly_changes": ["O8–H22", "F6–H22", "Si2–F4", "F4–H24", "F6–H19", "O5–H17"], "free_energy_at_25_C_kJ_per_mol": {"ωB97M-V": 67.2, "PBE0-D3(BJ)": 66.4, "r²SCAN-D4": 60.3, "LC-ωPBE-D3(BJ)": 62.9, "CCSD(T)": 85.7, "ωB97M-V in C-PCM": 78.7}, "energy_without_thermal_terms_by_ωB97M-V_kJ_per_mol": 9.8, "centre": "Si2", "centre's_charge": 0.68, "centre's_neighbours": [{"atoms": "Si2–F4", "group": "F, which leaves", "length_ang": 1.955, "bond_order": 0.3, "charge": -0.62, "hydrogen_bonds_accepted": 1}, {"atoms": "Si2–Si1", "group": "SiH₃", "length_ang": 2.346, "bond_order": 0.97, "charge": 0.38, "angle_from_the_leaving_atom": 85}, {"atoms": "Si2–Si3", "group": "SiH₃", "length_ang": 2.346, "bond_order": 0.97, "charge": 0.36, "angle_from_the_leaving_atom": 85}, {"atoms": "Si2–O8", "group": "OH", "length_ang": 1.859, "bond_order": 0.47, "charge": -0.81, "hydrogen_bonds_accepted": 1, "angle_from_the_leaving_atom": 178}, {"atoms": "Si2–H13", "group": "H", "length_ang": 1.482, "bond_order": 0.91, "charge": -0.16, "angle_from_the_leaving_atom": 86}], "other_changing_bonds": [{"atoms": "F4–H24", "length_ang": 1.438, "bond_order": 0.19}, {"atoms": "O5–H17", "length_ang": 1.381, "bond_order": 0.28}, {"atoms": "F6–H19", "length_ang": 1.691, "bond_order": 0.1}, {"atoms": "F6–H22", "length_ang": 1.113, "bond_order": 0.43}, {"atoms": "O8–H22", "length_ang": 1.239, "bond_order": 0.39}, {"atoms": "O9–H17", "length_ang": 1.086, "bond_order": 0.55}, {"atoms": "O9–H24", "length_ang": 1.032, "bond_order": 0.64}]}, {"point": "the products' complex", "molecules": "Si₃H₈O + 2 HF + 3 H₂O", "free_energy_at_25_C_kJ_per_mol": {"ωB97M-V": 46.5, "PBE0-D3(BJ)": 39.5, "r²SCAN-D4": 38.3, "LC-ωPBE-D3(BJ)": 44.2, "CCSD(T)": 50.6, "ωB97M-V in C-PCM": 49.7}, "energy_without_thermal_terms_by_ωB97M-V_kJ_per_mol": -12.1, "centre": "Si2", "centre's_charge": 0.68, "centre's_neighbours": [{"atoms": "Si2–F4", "group": "FH, which leaves", "length_ang": 4.627, "bond_order": 0, "charge": -0.57, "hydrogen_bonds_accepted": 1}, {"atoms": "Si2–Si1", "group": "SiH₃", "length_ang": 2.354, "bond_order": 0.96, "charge": 0.35}, {"atoms": "Si2–Si3", "group": "SiH₃", "length_ang": 2.348, "bond_order": 0.98, "charge": 0.37}, {"atoms": "Si2–O7", "group": "OH", "length_ang": 1.671, "bond_order": 0.74, "charge": -0.89, "hydrogen_bonds_accepted": 1}, {"atoms": "Si2–H13", "group": "H", "length_ang": 1.492, "bond_order": 0.9, "charge": -0.16}]}], "barrier": {"at_25_C_kJ_per_mol": {"ωB97M-V": 67.2, "PBE0-D3(BJ)": 66.4, "r²SCAN-D4": 60.3, "LC-ωPBE-D3(BJ)": 62.9, "CCSD(T)": 85.7, "ωB97M-V in C-PCM": 78.7}, "range_over_the_methods_kJ_per_mol": 25.4, "that_range_as_percent_of_ωB97M-V's_barrier": 38, "by_ωB97M-V_it_runs": "from the separate reactants to saddle 1", "its_parts_by_ωB97M-V_kJ_per_mol": {"energy_in_a_vacuum": 42.5, "the_continuum": -32.7, "zero_point_energy": 0.8, "thermal_enthalpy": -2.7, "minus_T_times_entropy": 59.2}, "the_same_rise_by_the_structures'_B3LYP-D4_kJ_per_mol": 71.7}, "rates": [{"celsius": 25, "barrier_by_ωB97M-V_kJ_per_mol": 67.2, "log10_of_the_rate_per_second_with_1_mol_per_L_of_etchant": {"ωB97M-V": 1.0, "PBE0-D3(BJ)": 1.2, "r²SCAN-D4": 2.2, "LC-ωPBE-D3(BJ)": 1.8, "CCSD(T)": -2.2, "ωB97M-V in C-PCM": -1.0}, "log10_of_the_dilute_rate_constant_from_the_separate_reactants_by_ωB97M-V_L_per_mol_s": 1.0}, {"celsius": 80, "barrier_by_ωB97M-V_kJ_per_mol": 78.6, "log10_of_the_rate_per_second_with_1_mol_per_L_of_etchant": {"ωB97M-V": 1.2, "PBE0-D3(BJ)": 1.4, "r²SCAN-D4": 2.3, "LC-ωPBE-D3(BJ)": 1.9, "CCSD(T)": -1.5, "ωB97M-V in C-PCM": -0.5}}], "net_reaction": {"about": "That bond's reaction with the neutral reagent, between separate molecules in the continuum with no explicit water, each at 1 mol/L but for water, which is pure. Against eight measured equilibria, ωB97M-V's net reactions are 28 kJ/mol (109%) too favourable for the four in which HF replaces a borate's OH, and 6 (47%) off on average for the rest. Against the NBS tables (Wagman et al., J. Phys. Chem. Ref. Data 11, Suppl. 2, 1982), ωB97M-V in SMD hydrates a lone HF 14 kJ/mol (43%) too weakly, and a water 4 kJ/mol (16%) too strongly, which by itself makes the side with HF too high.", "smiles": "F[SiH]([SiH3])[SiH3] + O >> F + O[SiH]([SiH3])[SiH3]", "free_energy_at_25_C_kJ_per_mol": {"ωB97M-V": 32.0, "PBE0-D3(BJ)": 29.0, "r²SCAN-D4": 32.1, "LC-ωPBE-D3(BJ)": 30.5, "CCSD(T)": 31.5, "ωB97M-V in C-PCM": 29.2}, "energy_without_thermal_terms_by_ωB97M-V_kJ_per_mol": 40.6}, "other_saddles_or_held_points": {"about": "These are the structures' own B3LYP-D4 energies, with no thermal terms, above the reactants' complex. None is on the paths above.", "list": [{"between": ["the reactants' complex", "an adduct"], "is_a_saddle": true, "energy_kJ_per_mol": 39.7, "changing_bonds_ang": ["Si–F 1.95", "Si–O 1.85", "O–H 1.40", "F–H 1.69", "F–H 1.11", "O–H 1.24", "O–H 1.08"]}, {"between": ["the products' complex", "an adduct"], "is_a_saddle": true, "energy_kJ_per_mol": 40.1, "changing_bonds_ang": ["Si–F 2.09", "F–H 1.31", "O–H 1.51", "F–H 1.02", "O–H 1.31", "O–H 1.13", "O–H 1.04"]}]}, "starts_in_the_search": 9703, "series": ["Si–F, with H or SiH₃ on the centre, in which what changes is the number of SiH₃ groups on the centre", "SiH(SiH₃)₂–F with each etchant"], "structures_ang": {"the separate cluster": ["F -0.343 1.756 -1.430", "Si 0.253 0.349 -0.811", "Si -1.535 -1.158 -0.560", "Si 1.355 0.847 1.206", "H 1.220 -0.153 -1.822", "H -0.989 -2.445 -0.057", "H -2.519 -0.628 0.420", "H -2.216 -1.387 -1.861", "H 1.949 -0.410 1.734", "H 0.391 1.387 2.200", "H 2.435 1.843 0.982"], "the reactants' complex": ["Si -0.914 -2.544 -1.350", "Si -1.386 -1.074 0.424", "Si -2.832 0.699 -0.116", "F -2.237 -1.990 1.527", "O 1.590 1.354 2.430", "F 3.394 0.069 1.502", "O 0.589 2.681 0.361", "O 0.126 0.452 -1.166", "O 2.607 -0.596 -1.037", "H 0.543 -2.824 -1.444", "H -1.366 -1.961 -2.640", "H -1.623 -3.838 -1.151", "H -0.194 -0.674 1.206", "H -2.397 1.968 0.527", "H -4.210 0.390 0.354", "H -2.876 0.906 -1.586", "H 2.615 0.613 1.909", "H 2.523 -1.561 -1.080", "H 1.177 1.883 1.682", "H 0.892 0.750 2.733", "H -0.260 3.105 0.561", "H 0.367 1.937 -0.253", "H -0.102 0.595 -2.097", "H 2.927 -0.408 -0.128", "H 1.045 0.067 -1.168"], "saddle 1": ["Si 2.212 1.789 1.989", "Si 0.751 0.398 0.791", "Si -1.544 0.481 1.271", "F 0.393 1.990 -0.285", "O -0.530 -0.828 -2.950", "F -0.095 -3.045 1.012", "O -1.587 -2.469 -1.137", "O 1.034 -1.138 1.800", "O -0.668 1.589 -2.478", "H 1.442 2.866 2.671", "H 3.190 2.448 1.081", "H 2.984 1.059 3.033", "H 1.230 -0.223 -0.467", "H -2.039 -0.678 2.062", "H -2.349 0.558 0.022", "H -1.831 1.714 2.055", "H -0.597 0.524 -2.677", "H 0.400 -1.095 -3.032", "H -1.051 -2.678 -0.334", "H -0.916 -1.409 -2.229", "H -2.451 -2.184 -0.802", "H 0.454 -2.158 1.401", "H 1.963 -1.371 1.957", "H -0.207 1.793 -1.577", "H -0.188 2.066 -3.178"], "the products' complex": ["Si 1.597 -1.923 0.949", "Si 1.495 0.377 1.438", "Si 0.307 0.761 3.427", "F -2.416 -1.234 -0.438", "O 0.622 0.598 -2.374", "F -1.667 2.104 -2.508", "O 0.705 1.240 0.244", "O -1.963 1.447 -0.212", "O -0.682 -1.747 -2.035", "H 2.221 -2.170 -0.378", "H 2.424 -2.594 1.990", "H 0.243 -2.533 0.960", "H 2.890 0.882 1.587", "H 0.221 2.215 3.731", "H -1.073 0.221 3.312", "H 0.993 0.078 4.556", "H 1.338 0.704 -3.020", "H -0.092 1.216 -2.644", "H -1.835 1.833 -1.523", "H 0.847 1.005 -0.709", "H -1.690 -1.461 -1.125", "H -2.239 0.503 -0.223", "H -1.024 1.417 0.103", "H -0.160 -0.921 -2.221", "H -1.060 -2.019 -2.886"]}, "run_times": ["search by a learned potential (OrbMol-v2) plus a model of solvation (25 atoms): 836 s on 32 vCPUs (AMD EPYC).", "convergence of saddles, with the descents to their ends, by B3LYP-D4 in C-PCM water, in PySCF, 5 runs (25 atoms): 319 to 1,640 s each on 8 vCPUs (AMD EPYC, Intel Xeon).", "relaxation of the lowest candidates by B3LYP-D4 in C-PCM water, in PySCF, 3 runs (25 atoms): 153 to 422 s each on 8 vCPUs (AMD EPYC, Intel Xeon).", "vibrations by B3LYP-D4 in C-PCM water, in PySCF, 4 runs (25 atoms): 560 to 1,081 s each on 16 vCPUs (AMD EPYC, Intel Xeon).", "def2-TZVPD single points in PySCF, in four functionals in SMD water, and in ωB97M-V also in C-PCM and a vacuum, 12 runs (2 to 25 atoms): 11 to 788 s each on 4 vCPUs (AMD EPYC, Intel Xeon).", "search by a learned potential (OrbMol-v2) plus a model of solvation, 4 runs (11 to 14 atoms): 17 to 386 s each on 16 vCPUs (AMD EPYC, Intel Xeon).", "relaxation of the lowest candidates by B3LYP-D4 in C-PCM water, in PySCF, 6 runs (2 to 14 atoms): 12 to 144 s each on 4 vCPUs (AMD EPYC).", "vibrations by B3LYP-D4 in C-PCM water, in PySCF, 6 runs (2 to 14 atoms): 7 to 233 s each on 4 vCPUs (AMD EPYC).", "search by a learned potential (OrbMol-v2) plus a model of solvation, 2 runs (2 to 3 atoms): 10 to 11 s each on 4 vCPUs (AMD EPYC)."]}